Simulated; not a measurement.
{"formula": "BaSr3Si2", "space_group": "Pmc2_1", "property": "Bader charges", "method": {"name": "r²SCAN, with Bader's analysis of the density", "program": "our DFT code", "known_error": "In our tests on over 100 crystals, our DFT code's and VASP's mean charges of an element differed by 0.01 e in the median, and by about 0.3 e at most, in perchlorates, where our DFT code's match a calculation with all the electrons."}, "notes": ["Sites are numbered by element in the order of the structure's list, and are given only where an element's atoms differ by 0.05 e or more.", "A Bader charge is not an oxidation state: in a salt it's usually smaller, and in an alloy it also counts how the atoms share the space.", "Our own script averages the atoms' charges, and gives any maximum of the density on a bond between two like atoms of a non-metal or metalloid to those atoms."], "caution": "The crystal's structure or ground state is in some doubt; see the notes after the results.", "values": {"mean_charges_e": {"Ba": 1.12, "Sr": 1.26, "Si": -2.45}, "charges_of_unlike_sites_e": {"Sr1": 1.25, "Sr2": 1.25, "Sr3": 1.3, "Si1": -2.48, "Si2": -2.42}, "mean_basin_volumes_Å3": {"Ba": 32.4, "Sr": 23.3, "Si": 53.2}}, "structure": {"cell": {"a": 5.198, "b": 9.618, "c": 8.353}, "sites": [["Ba", "2a", 0, 0.0756, 0], ["Sr", "2a", 0, 0.3314, 0.3726], ["Sr", "2b", 0.5, 0.174, 0.6678], ["Sr", "2b", 0.5, 0.4254, 0.0439], ["Si", "2a", 0, 0.3547, 0.7589], ["Si", "2b", 0.5, 0.1516, 0.2786]], "relaxed_in": "r²SCAN", "starting_structure": "a calculated one from the Alexandria database"}, "ground_state": {"method": "r²SCAN", "program": "our DFT code", "energy_above_hull_meV_per_atom": 4, "magnetic_order": "none"}, "notes_on_the_results": {"notes": ["The remaining notes are on the crystal's structure and ground state.", "In r²SCAN, a gap as narrow as this crystal's is often half the real one, or less."]}, "run_times": {"this_property": ["Our DFT code, r²SCAN single point with Bader charges (12 atoms, 90 k-points): 27 s on 4 vCPUs (AMD EPYC)."]}}